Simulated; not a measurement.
{"subject": "Diffusion of one B adatom on Mo(211)", "series": ["Adatoms on Mo(211), in which the adatom changes", "B adatoms on metals' bcc (211) faces, in which the substrate's metal changes"], "substrate": "The cell has Mo₈₄ and one adatom, in 10.89 × 13.34 Å at 90°, and is 23.2 Å high. It was cut from the bcc crystal (a = 3.143 Å in r²SCAN+rVV10), with close-packed rows along x, and its lowest 36 atoms are held. The clean slab was relaxed in each semilocal method, also from one random shake, which found nothing lower by over 0.02 eV. No other reconstruction was tried, whatever the real face does.", "method": {"r²SCAN+rVV10": "Plane-wave PAW in the DFT code, with a cutoff of 450 eV (the middle of a smooth one), 3 × 3 k-points centred on Γ, Gaussian smearing of 0.15 eV extrapolated to zero, and a dipole correction. Sites and saddles were run without spin, unless a test of each found a lower magnetic state. Each site and saddle is converged to 0.03 eV/Å on DFT's own forces, and each saddle's DFT curvature along its path is negative or nearly zero, unless a doubt says otherwise. Forces had an SCF tolerance of 1e-6 eV an atom, which is looser than the default. Each energy had the default, and the program's search for lower electronic states. In a magnetic slab that search keeps the order of the slab's moments.", "PBEsol": "Converged in the same way at its own lattice constant (-0.4%), with a cutoff of 420 eV. Its points began at r²SCAN+rVV10's, and it had no search of its own for other sites or paths.", "RPBE": "Converged in the same way at its own lattice constant (+1.0%), with a cutoff of 420 eV. Its points began at r²SCAN+rVV10's, and it had no search of its own for other sites or paths.", "search": "The learned potential PET-MAD-S v1.6.0, corrected to this case's 30 r²SCAN+rVV10 points, proposed the structures. From 9 unlike places it found 2 sites and traced 5 paths between sites. Exchange with the surface's atoms isn't covered. Every energy here is DFT's, but which sites a saddle joins, and the stability of each point in other directions, rest on that corrected potential.", "left_out": "The energies have no zero-point or thermal part, and no spin–orbit coupling. The cell is neutral, and the surface has no defects but those named."}, "known_errors": ["Against 87 measured barriers on flat faces, mostly of metals, r²SCAN+rVV10's median error is 26% (0.08 eV), more often too high than too low, which misses our mark of 20%. Between cases that share an adatom or a substrate and differ by over 0.1 eV, it has the right order in 169 of 186 pairs, with a mean error of 47% of the mean difference. The measurements have errors too, and those of different laboratories sometimes differ severalfold. On the 67 that all three have, the median errors are 25% in r²SCAN+rVV10, 26% in PBEsol and 19% in RPBE.", "Against 26 measured adsorption energies of metal atoms, nearly all on metals, r²SCAN+rVV10's median error is 26% (0.53 eV; always guessing the measured median gives 15%), and it binds too strongly in 21. That misses our mark of 10%.", "A harder search from other starts, begun on another potential, was made for 24 random cases of this sort. It changed none of 31 barriers by over 0.03 eV, and 2 more had a value in only one of the searches. Rearranged structures are only met by chance, and it met one over 0.1 eV below the usual search's lowest in 1 of those cases. In one its lowest site was 1.6 eV (20%) higher.", "In 15 random cases on flat metals, two more layers with a finer k-mesh and more vacuum changed barriers by a mean of 0.01 eV (2% of their mean size) and at most 0.03 eV, and adsorption energies by a mean of 0.04 eV (1% or less of their mean size) and at most 0.14 eV. In 1 case the larger cell gave no barrier. In one more the two cells' lowest sites were unlike structures, 2.8 eV apart.", "In 11 random cases on flat metals, a wider cell changed barriers by a mean of 0.01 eV (3% of their mean size) and at most 0.07 eV, and adsorption energies by a mean of 0.04 eV (1% of their mean size) and at most 0.11 eV. In one more the two cells' lowest sites were unlike structures, 1.1 eV apart."], "meanings": "An adsorption energy is from the clean slab and the free atom, and is negative where the atom binds. A barrier for hopping is the highest saddle on the lowest route that was found from the adatom's lowest site to a copy of it, less that site's energy. A structure counts as rearranged, and not as a site, if an atom of the slab has left its place, or if the adatom lies over 2 Å below where it would touch the slab from above (by covalent radii).", "doubts": ["Some of these results are doubtful; see the notes after them."], "energies_eV": {"barrier for hopping, in the easiest direction": {"r²SCAN+rVV10": 0.873, "PBEsol": 0.851, "RPBE": 0.798}, "barrier for hopping, in any other direction": {"r²SCAN+rVV10": 1.915, "PBEsol": 1.883, "RPBE": 1.685}, "adsorption energy": {"r²SCAN+rVV10": -6.427, "PBEsol": -6.748, "RPBE": -5.884}}, "agreement_between_methods": ["The barrier for hopping spans 0.075 eV among these 3 methods, or 9% of their mean size.", "The adsorption energy spans 0.864 eV among these 3 methods, or 14% of their mean size.", "They agree on the sign of each energy that more than one of them gives."], "rates_per_second": {"about": "At 25, 100, 250 and 400 °C, for crossing one copy of that saddle from the site that its barrier counts from, by transition-state theory with no tunnelling or recrossing. Every method takes r²SCAN+rVV10's prefactors, which treat the adatom alone, on a held slab, as a quantum harmonic oscillator. The prefactors haven't been checked against measurements, and an error of 0.1 eV in a barrier changes a rate 49-fold at 25 °C and 5.6-fold at 400 °C.", "hopping, in the easiest direction": {"prefactor": "1.0e13, 9.9e12, 9.7e12, 9.6e12 (from vibrations of 10.1, 10.1 and 15.2 THz at the site, and 10.1 and 16.2 THz across the saddle)", "r²SCAN+rVV10": "1.8e-2, 1.6e1, 3.8e4, 2.8e6", "PBEsol": "4.2e-2, 3.2e1, 6.1e4, 4.1e6", "RPBE": "3.3e-1, 1.7e2, 2.0e5, 1.0e7", "fastest_over_slowest": "19, 10, 5.3, 3.6"}, "hopping, in any other direction": {"prefactor": "1.0e13, 9.9e12, 9.7e12, 9.6e12 (assumed to be that for hopping in the easiest direction, so these rates may be tenfold off or more)", "r²SCAN+rVV10": "4.4e-20, 1.4e-13, 3.5e-6, 4.4e-2", "PBEsol": "1.5e-19, 3.7e-13, 7.0e-6, 7.7e-2", "RPBE": "3.4e-16, 1.7e-10, 5.7e-4, 2.3e0", "fastest_over_slowest": "7.7e3, 1.3e3, 1.6e2, 53"}}, "routes_in_r²SCAN+rVV10": {"barrier for hopping, in the easiest direction": "The route runs along the close-packed rows. On the corrected potential the route has 1 move, of 2.7 Å, and advances by (2.7, 0.0) Å.", "barrier for hopping, in any other direction": "The route runs across the close-packed rows. On the corrected potential the route has 3 moves, of 1.3, 2.2 and 1.3 Å, and advances by (0.0, -4.4) Å."}, "sites_and_saddles_in_r²SCAN+rVV10": {"lowest site": {"nearest_neighbours_A": "1 Mo at 2.14, 2 Mo at 2.29, 1 Mo at 2.34", "height_over_the_clean_slab's_outermost_atom_A": 0.58, "most_displaced_atom_of_the_slab": "Mo, by 0.14 Å", "adatom's_Bader_charge_e": -0.82, "adatom's_Hirshfeld_moment_muB": 0.0, "cell's_moment_muB": 0.46, "change_in_the_work_function_eV": 0.1, "atoms_around_the_adatom_A": "B 0.00 0.00 0.00; Mo 1.17 0.00 -1.79; Mo -0.65 2.13 -0.52; Mo -0.65 -2.13 -0.52; Mo -1.66 0.00 -1.65; Mo 2.02 2.15 -0.55; Mo 2.02 -2.15 -0.55; Mo 0.15 2.22 -2.94; Mo 0.15 -2.22 -2.94; Mo -3.37 2.25 -0.57; Mo -3.37 -2.25 -0.57"}, "saddle of the hop in the easiest direction": {"energy_over_the_lowest_site_eV": 0.873, "nearest_neighbours_A": "1 Mo at 2.14, 2 Mo at 2.28", "height_over_the_clean_slab's_outermost_atom_A": 0.84, "most_displaced_atom_of_the_slab": "Mo, by 0.22 Å", "adatom's_Bader_charge_e": -0.7, "adatom's_Hirshfeld_moment_muB": 0.0, "cell's_moment_muB": 0.51, "change_in_the_work_function_eV": 0.16, "adatom's_rough_share_of_the_motion_along_the_path": 0.91, "atoms_around_the_adatom_A": "B 0.00 0.00 0.00; Mo -0.21 0.00 -2.13; Mo 0.65 2.05 -0.74; Mo 0.65 -2.05 -0.74; Mo -1.95 2.14 -0.81; Mo -1.95 -2.14 -0.81; Mo 2.53 0.00 -1.96; Mo -2.94 0.00 -1.96; Mo -1.16 2.25 -3.20; Mo -1.16 -2.25 -3.20; Mo 3.44 2.21 -0.85; Mo 3.44 -2.21 -0.85"}, "saddle of the hop in another direction": {"energy_over_the_lowest_site_eV": 1.915, "place": "beneath the surface", "nearest_neighbours_A": "1 Mo at 2.00, 1 Mo at 2.12, 1 Mo at 2.26", "height_over_the_clean_slab's_outermost_atom_A": -0.41, "most_displaced_atom_of_the_slab": "Mo, by 1.26 Å, with its neighbours 1 B at 2.00, 1 Mo at 2.37, 2 Mo at 2.72 Å", "adatom's_Bader_charge_e": -0.79, "adatom's_Hirshfeld_moment_muB": 0.0, "cell's_moment_muB": 0.17, "change_in_the_work_function_eV": -0.15, "adatom's_rough_share_of_the_motion_along_the_path": 0.32, "atoms_around_the_adatom_A": "B 0.00 0.00 0.00; Mo -1.41 0.00 1.42; Mo 0.24 0.00 -2.11; Mo 2.23 0.00 0.37; Mo 1.14 -2.17 -0.67; Mo 1.14 2.17 -0.67; Mo -1.53 -1.98 -0.44; Mo -1.53 1.98 -0.44; Mo -2.52 0.00 -1.96; Mo 2.95 0.00 -1.98; Mo -3.56 0.00 0.43; Mo -0.70 -2.22 -3.27; Mo -0.70 2.22 -3.27"}, "other site 1": {"energy_over_the_lowest_site_eV": 0.652, "nearest_neighbours_A": "1 Mo at 2.03, 1 Mo at 2.10, 1 Mo at 2.23, 1 Mo at 2.24", "height_over_the_clean_slab's_outermost_atom_A": -0.01, "most_displaced_atom_of_the_slab": "Mo, by 0.77 Å", "adatom's_Bader_charge_e": -0.88, "adatom's_Hirshfeld_moment_muB": 0.0, "cell's_moment_muB": 0.46, "change_in_the_work_function_eV": -0.03, "atoms_around_the_adatom_A": "B 0.00 0.00 0.00; Mo -1.00 1.72 0.37; Mo 1.18 -1.27 -1.18; Mo -1.66 -1.09 -1.02; Mo 1.96 1.08 0.00; Mo 0.07 1.10 -2.26; Mo -0.73 -3.36 0.00; Mo 1.05 3.32 -1.05; Mo -2.61 1.11 -2.31; Mo -3.51 1.15 0.03; Mo 2.82 1.09 -2.35; Mo -0.77 -1.11 -3.65; Mo 2.06 -3.42 0.00; Mo -1.74 3.41 -1.16; Mo 0.09 -3.37 -2.36; Mo 3.83 -1.12 -1.08"}}, "clean_surface": {"work_function_eV": {"r²SCAN+rVV10": 4.17, "PBEsol": 4.17, "RPBE": 3.91}, "top_layer's_d_band_centre_from_the_Fermi_level_eV": {"r²SCAN+rVV10": {"Mo": -0.21}}, "largest_Hirshfeld_moment_of_an_atom_muB": {"r²SCAN+rVV10": 0.22, "PBEsol": 0.0, "RPBE": 0.0}}, "free_atom": {"moment_muB": {"r²SCAN+rVV10": 1.0, "PBEsol": 1.0, "RPBE": 1.0}}, "notes_on_the_results": {"doubts": ["The saddle of the hop in another direction lies beneath the surface.", "The clean slab is magnetic in r²SCAN+rVV10 (up to 0.22 μB on an atom), but not in PBEsol and RPBE. That magnetism may be an error of the functional, which its values then carry."]}, "run_times": ["r²SCAN+rVV10 relaxation of a bulk metal in the DFT code (1 atoms): 9 s on 8 vCPUs (AMD EPYC).", "r²SCAN+rVV10 relaxation of a clean slab (84 atoms): 2,131 s on 16 vCPUs (AMD EPYC).", "search for sites and paths on the learned potential PET-MAD-S v1.6.0 (85 atoms): 121 s on 8 vCPUs (Intel Xeon).", "r²SCAN+rVV10 single points that steer the search in the DFT code, 4 runs (85 atoms): 11 to 22 s each on one H100.", "search for sites and paths on the learned potential PET-MAD-S v1.6.0, corrected to the DFT points so far, 4 runs (85 atoms): 206 to 528 s each on 8 vCPUs (AMD EPYC, Intel Xeon).", "r²SCAN+rVV10 points that settle a minimum, and its search for lower states, in the DFT code, 2 runs (85 atoms): 111 to 199 s each on one H100.", "r²SCAN+rVV10 points that settle a saddle, and its search for lower states, in the DFT code, 3 runs (85 atoms): 121 to 242 s each on one H100.", "r²SCAN+rVV10 single point of a clean slab, with the search for lower states, in the DFT code (84 atoms): 2,612 s on 16 vCPUs (AMD EPYC).", "r²SCAN+rVV10 states of a free atom in the DFT code (1 atoms): 117 s on 8 vCPUs (AMD EPYC).", "r²SCAN+rVV10 single points for the adatom's vibrations in the DFT code, 2 runs (85 atoms): 58 to 64 s each on one H100.", "PBEsol relaxation of a bulk metal in the DFT code (1 atoms): 7 s on 8 vCPUs (AMD EPYC).", "PBEsol relaxation of a clean slab, 2 runs (84 atoms): 53 to 301 s each on 16 vCPUs (AMD EPYC).", "PBEsol single point of a clean slab, with the search for lower states, in the DFT code (84 atoms): 290 s on 16 vCPUs (AMD EPYC).", "PBEsol states of a free atom in the DFT code (1 atoms): 43 s on 8 vCPUs (AMD EPYC).", "PBEsol points that settle a minimum, and its search for lower states, in the DFT code (85 atoms): 39 s on one H100.", "PBEsol points that settle a saddle, and its search for lower states, in the DFT code, 2 runs (85 atoms): 45 to 67 s each on one H100.", "RPBE relaxation of a bulk metal in the DFT code (1 atoms): 7 s on 8 vCPUs (AMD EPYC).", "RPBE relaxation of a clean slab, 2 runs (84 atoms): 43 to 375 s each on 16 vCPUs (AMD EPYC).", "RPBE single point of a clean slab, with the search for lower states, in the DFT code (84 atoms): 322 s on 16 vCPUs (AMD EPYC).", "RPBE states of a free atom in the DFT code (1 atoms): 189 s on 8 vCPUs (Intel Xeon).", "RPBE points that settle a minimum, and its search for lower states, in the DFT code (85 atoms): 42 s on one H100.", "RPBE points that settle a saddle, and its search for lower states, in the DFT code, 2 runs (85 atoms): 46 s each on one H100."]}